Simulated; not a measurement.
{"formula": "CaAu", "space_group": "Cmcm", "property": "optical response and colour of a metal", "method": {"name": "r²SCAN", "program": "dft", "known_error": "In our tests on 21 metals, its reflectance near 633 nm missed the measured one by 4 percentage points in the median, but by 19 to 28 in copper, TiN and AuAl₂, and in an earlier test by 38 in VN."}, "notes": ["The spectrum is that of independent particles, without local fields or spin–orbit coupling. The free electrons' damping isn't calculated, but taken as 0.1 eV. The transitions between bands are smeared by 0.1 eV, and their lifetimes, which would smooth peaks and dips, are left out.", "A reflectance is a flat surface's at normal incidence, and the colour is that of its mirror reflection in daylight. They and ε are means over polarisations. The film is free-standing and has that mean ε, and the sunlight is AM1.5G. The sphere is far smaller than the wavelength, and a value for a range is a mean over photon energy. The dip is the lowest clear local minimum from 390 to 750 nm, and its place is only rough.", "r²SCAN puts the filled d bands of Au too high, so any transitions from them begin too low, in a true metal by some tenths of an eV.", "The lowest plasmon is taken as the first energy at which ε₁ rises through zero with an ε₂ under 2, or under 5 if that zero is sharp. The strongest peak of energy loss can lie far higher. Over 8 eV ε₁ often grazes zero, so the plasmon can be many eV wide, and another zero could have counted. Its energy hasn't been tested against measurement."], "structure": {"cell": {"a": 3.99, "b": 11.037, "c": 4.58}, "sites": [["Ca", "4c", 0, 0.14, 0.25], ["Au", "4c", 0, 0.4197, 0.25]], "relaxed_in": "r²SCAN", "starting_structure": "a calculated one from the Materials Project"}, "values": {"unscreened_plasma_energy_of_free_electrons_eV": 4.87, "least_unscreened_plasma_energy_over_polarisations_eV": 4.07, "polarisation_of_plasmon_and_onset": "along c", "lowest_plasmon_eV": 8.13, "interband_onset_eV": null, "reflectance_percent": {"450 nm": 40, "550 nm": 40, "633 nm": 62, "650 nm": 63}, "permittivity_at_633_nm": {"ε1": -5.7, "ε2": 6.7}, "dip_in_reflectance": {"wavelength_nm": 530, "reflectance_percent": 37}, "interband_ε2": {"0.5 eV": 27, "0.75 eV": 36, "1 eV": 28, "1.25 eV": 18, "1.5 eV": 12, "2 eV": 6.0, "3 eV": 7.3, "5 eV": 4.7}, "plasmonic_quality_−ε1/ε2_at_633_nm": 0.86, "colour_CIELAB": {"L*": 73, "a*": 14, "b*": 6, "C*": 15}, "sunlight_absorbed_by_an_opaque_piece_percent": 39, "daylight_through_a_10_nm_film_percent": 52, "width_of_hyperbolic_range_eV": 0.0, "absorption_of_a_small_sphere_in_water_um2_per_um3": {"400 to 700 nm": 33, "700 to 1350 nm": 7.3}, "mean_interband_ε2_from_800_to_2500_nm": 25}, "ground_state": {"method": "r²SCAN", "program": "dft", "energy_above_hull_meV_per_atom": 0, "magnetic_order": "none"}, "notes_on_the_results": {"notes": ["The free electrons' plasma energy is 4.87 eV (4.1 along a, 4.4 along b and 5.9 along c). The plasmon is given for light polarised along c, where the crystal conducts best. That polarisation's ε₁ first rises through zero at 2.38 eV, but with an ε₂ of 4.4 that is too damped to count as a plasmon. With such a loss a zero counts only if its width is under a fifth of its energy, and this one's is 0.65 eV. The lowest zero that is sharp, or has little loss, is the plasmon at 8.13 eV. By axis, the lowest plasmons are: 3.73 eV along a, none under 8 eV (a zero at 2.27 eV is too damped) along b and none under 8 eV (a zero at 2.38 eV is too damped) along c.", "Up to 8 eV, the mean ε₂ of the transitions between bands has local peaks of 37 at 0.7 eV, 7.3 at 3.0 eV and 4.8 at 4.8 eV. For light polarised along c, the ε₂ of the transitions between bands is already over 1 at 0.3 eV, the lowest energy that is looked at, so no onset is given. A clear window, in which it stays under 1 just above the plasmon, is looked for only where the plasmon lies under 5 eV.", "At 633 nm, by axis, ε is −2.3 + 9.5i along a, −6.9 + 4.9i along b and −8.0 + 5.6i along c. Depending on the polarisation, it reflects 47% along a, 68% along b and 70% along c, a contrast of 23 points.", "Between 0.5 and 5 eV, a small sphere of it in water absorbs with its most prominent peak at 2.16 eV, where its cross-section for each volume is 44 μm² per μm³ and ε is −3.7 + 3.8i for the polarisation that absorbs most. By 5 eV that cross-section has risen further, to 70. The sphere's plasmon needs ε₁ near −3.5 and a small ε₂.", "From 3.74 eV to 6.45 eV, ε₁ is negative for one polarisation and positive for another, and that is the widest of several such stretches. But to count as hyperbolic it has to be larger in size than ε₂ in both, and no such range is 0.05 eV wide. Within that stretch it comes nearest at 3.86 eV, where ε is 1.1 + 2.1i along a, −2.0 + 4.1i along b and −1.9 + 5.8i along c."]}, "run_times": {"this_property": ["r²SCAN single point with independent-particle optics (4 atoms, 576 k-points, 39 empty bands): 3.0 min on 4 vCPUs (AMD EPYC)."]}}